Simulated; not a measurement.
{"series": "Guests on O's site in In2O3 (Ia-3)", "what_changes": "the guest", "about": "These values are gathered from the members' own records, and the series may have further members that aren't given here. A pair of members is compared in the methods that have both. The methods disagree on it if two put it in opposite orders, each by more than any stated margin, and it's otherwise too close to tell if one is within that margin. Signs are counted likewise. A percentage is null where the mean size is within the margin. Agreement between methods doesn't show that they're right.", "quantities": [{"quantity": "the donor level, at which it stops being positive, in eV below the conduction-band bottom", "methods_and_checks": ["Each member is one guest atom in a supercell at one k-point, corrected for the cell's size, and usually by a larger cell in r²SCAN, which in narrow gaps has four. With VASP its structures were searched for in PBEsol and relaxed in r²SCAN, with rVV10 where that is named. The hybrids HSE06 and DD-RSH-CAM, in our DFT code, start mainly from those and from each other's, and r²SCAN's levels are set against HSE06's band edges, so the three aren't independent. Spin–orbit coupling is left out. Where an element has several sites, members may be on different ones. A value that isn't settled is left out, and the members' own records have further doubts. On 104 measured levels r²SCAN was 14% of the gap off on average, which passed our mark. It missed on 3d metals on a site and in Ge. On 105 measured levels HSE06 was 13% of the gap off on average, which passed our mark. It missed on 3d metals on a site, on interstitials and in Ge. On 98 measured levels DD-RSH-CAM was 16% of the gap off on average, which passed our mark. It missed on 3d metals on a site, on interstitials, in Ge, on single acceptors, on interstitial hydrogen and on 3d metals. The tests of the method as it's run here weren't blind: the calculation, and our rules for which values count, were refined after results on those cases had been seen, though nothing was fitted to them. In earlier blind tests against measurement, all three passed our mark on hydrogen and missed it on single donors, and r²SCAN passed it on 3d metals and missed it on single acceptors. A level in the gap is never negative, so the tally of signs says nothing here."], "members": [{"member": "H", "note": "A hydrogen-like model gives it in each method.", "r²SCAN": 0.03, "HSE06": 0.03, "DD-RSH-CAM": 0.03}, {"member": "B", "note": "A hydrogen-like model gives it in r²SCAN and HSE06. It isn't settled in DD-RSH-CAM.", "r²SCAN": 0.03, "HSE06": 0.03}, {"member": "F", "note": "A hydrogen-like model gives it in each method.", "r²SCAN": 0.03, "HSE06": 0.03, "DD-RSH-CAM": 0.03}, {"member": "Si", "note": "None is counted, though there may be one, in r²SCAN. It isn't settled in HSE06 and DD-RSH-CAM."}, {"member": "S", "note": "It is (+2/0) in each method.", "r²SCAN": 1.11, "HSE06": 1.06, "DD-RSH-CAM": 1.3}, {"member": "Cl", "note": "A hydrogen-like model gives it in each method.", "r²SCAN": 0.03, "HSE06": 0.03, "DD-RSH-CAM": 0.03}, {"member": "Se", "note": "It is (+2/0) in each method.", "r²SCAN": 0.95, "HSE06": 0.93, "DD-RSH-CAM": 1.18}, {"member": "Br", "note": "A hydrogen-like model gives it in each method. It was also given starting structures that our other runs suggested, which other members may have lacked.", "r²SCAN": 0.03, "HSE06": 0.03, "DD-RSH-CAM": 0.03}], "agreement": {"margin": 0.05, "all methods": {"on_each_member's_sign": {"agree": 2, "disagree": 0, "too_close_to_tell": 5}, "on_each_pair's_order": {"agree": 11, "disagree": 0, "too_close_to_tell": 10}}, "HSE06 against r²SCAN": {"on_each_member's_sign": {"agree": 2, "disagree": 0, "too_close_to_tell": 5}, "on_each_pair's_order": {"agree": 11, "disagree": 0, "too_close_to_tell": 10}, "mean_difference": -0.01, "mean_absolute_difference_as_percent_of_the_mean_size": 3.2, "mean_absolute_difference_in_changes_between_members_as_percent_of_their_mean_size": 3.7}, "DD-RSH-CAM against r²SCAN": {"on_each_member's_sign": {"agree": 2, "disagree": 0, "too_close_to_tell": 4}, "on_each_pair's_order": {"agree": 9, "disagree": 0, "too_close_to_tell": 6}, "mean_difference": 0.07, "mean_absolute_difference_as_percent_of_the_mean_size": 19.3, "mean_absolute_difference_in_changes_between_members_as_percent_of_their_mean_size": 21.1}}}, {"quantity": "formation energy from the elements at 0 K, with the Fermi level in mid-gap, in eV", "methods_and_checks": ["The guest comes from its element at 0 K, and any atom that it replaces returns to its own, so no compound limits their chemical potentials. The Fermi level is in the middle of HSE06's gap, and each method has its own lowest charge there. The elements have r²SCAN's structures and magnetic orders in each method, but for weak moments and moves worth under 0.05 eV, and any change that r²SCAN found in a larger supercell is added in each. Unless it's noted otherwise, the r²SCAN and rev-vdW-DF2 values are VASP's, shifted by our DFT code's difference from it on single points in r²SCAN. The HSE06 value comes from the same code and supercells as its levels, with no dispersion forces. The rev-vdW-DF2 value comes from single points in VASP on r²SCAN's structures and spins, at each charge within 0.5 eV of the lowest in r²SCAN. HSE06's and rev-vdW-DF2's formation energies haven't been checked against measurements."], "members": [{"member": "H", "r²SCAN": 2.21, "HSE06": 1.98, "rev-vdW-DF2": 2.13}, {"member": "B", "note": "The shift of VASP's values is 0.40 eV downwards.", "r²SCAN": -1.13, "HSE06": -1.76, "rev-vdW-DF2": -0.99}, {"member": "F", "r²SCAN": -2.34, "HSE06": -2.36, "rev-vdW-DF2": -2.13}, {"member": "Si", "note": "The shift of VASP's values is 0.43 eV downwards.", "r²SCAN": -1.36, "rev-vdW-DF2": -1.16}, {"member": "S", "note": "The shift of VASP's values is 0.20 eV downwards.", "r²SCAN": 2.94, "HSE06": 2.62, "rev-vdW-DF2": 2.89}, {"member": "Cl", "r²SCAN": 1.31, "HSE06": 1.26, "rev-vdW-DF2": 1.35}, {"member": "As", "note": "The shift of VASP's values is 0.33 eV downwards.", "r²SCAN": 3.15, "HSE06": 2.74, "rev-vdW-DF2": 2.96}, {"member": "Se", "note": "The shift of VASP's values is 0.20 eV downwards.", "r²SCAN": 3.69, "HSE06": 3.39, "rev-vdW-DF2": 3.68}, {"member": "Br", "note": "It was also given starting structures that our other runs suggested, which other members may have lacked.", "r²SCAN": 2.9, "HSE06": 2.68, "rev-vdW-DF2": 3.0}], "agreement": {"margin": 0.1, "all methods": {"on_each_member's_sign": {"agree": 9, "disagree": 0}, "on_each_pair's_order": {"agree": 33, "disagree": 0, "too_close_to_tell": 3}}, "rev-vdW-DF2 against r²SCAN": {"on_each_member's_sign": {"agree": 9, "disagree": 0}, "on_each_pair's_order": {"agree": 33, "disagree": 0, "too_close_to_tell": 3}, "mean_difference": 0.04, "mean_absolute_difference_as_percent_of_the_mean_size": 4.9, "mean_absolute_difference_in_changes_between_members_as_percent_of_their_mean_size": 6.2}, "HSE06 against r²SCAN": {"on_each_member's_sign": {"agree": 8, "disagree": 0}, "on_each_pair's_order": {"agree": 26, "disagree": 0, "too_close_to_tell": 2}, "mean_difference": -0.272, "mean_absolute_difference_as_percent_of_the_mean_size": 11.1, "mean_absolute_difference_in_changes_between_members_as_percent_of_their_mean_size": 9.3}}}, {"quantity": "its charge with the Fermi level in mid-gap", "methods_and_checks": ["Each member is one guest atom in a supercell at one k-point, corrected for the cell's size, and usually by a larger cell in r²SCAN, which in narrow gaps has four. With VASP its structures were searched for in PBEsol and relaxed in r²SCAN, with rVV10 where that is named. The hybrids HSE06 and DD-RSH-CAM, in our DFT code, start mainly from those and from each other's, and r²SCAN's levels are set against HSE06's band edges, so the three aren't independent. Spin–orbit coupling is left out. Where an element has several sites, members may be on different ones. A value that isn't settled is left out, and the members' own records have further doubts. On 104 measured levels r²SCAN was 14% of the gap off on average, which passed our mark. It missed on 3d metals on a site and in Ge. On 105 measured levels HSE06 was 13% of the gap off on average, which passed our mark. It missed on 3d metals on a site, on interstitials and in Ge. On 98 measured levels DD-RSH-CAM was 16% of the gap off on average, which passed our mark. It missed on 3d metals on a site, on interstitials, in Ge, on single acceptors, on interstitial hydrogen and on 3d metals. The tests of the method as it's run here weren't blind: the calculation, and our rules for which values count, were refined after results on those cases had been seen, though nothing was fitted to them. In earlier blind tests against measurement, all three passed our mark on hydrogen and missed it on single donors, and r²SCAN passed it on 3d metals and missed it on single acceptors. In the tallies, a charge of 0 or two equal charges count as too close to tell."], "members": [{"member": "H", "r²SCAN": 1.0, "HSE06": 1.0, "DD-RSH-CAM": 1.0}, {"member": "B", "r²SCAN": 5.0, "HSE06": 5.0}, {"member": "F", "r²SCAN": 1.0, "HSE06": 1.0, "DD-RSH-CAM": 1.0}, {"member": "Si", "r²SCAN": 6.0}, {"member": "S", "r²SCAN": 2.0, "HSE06": 2.0}, {"member": "Cl", "r²SCAN": 1.0, "HSE06": 1.0, "DD-RSH-CAM": 1.0}, {"member": "As", "r²SCAN": 5.0, "HSE06": 5.0, "DD-RSH-CAM": 5.0}, {"member": "Se", "r²SCAN": 2.0, "HSE06": 2.0, "DD-RSH-CAM": 4.0}, {"member": "Br", "note": "It was also given starting structures that our other runs suggested, which other members may have lacked.", "r²SCAN": 1.0, "HSE06": 1.0, "DD-RSH-CAM": 1.0}], "agreement": {"all methods": {"on_each_member's_sign": {"agree": 8, "disagree": 0}, "on_each_pair's_order": {"agree": 20, "disagree": 0, "too_close_to_tell": 8}}, "HSE06 against r²SCAN": {"on_each_member's_sign": {"agree": 8, "disagree": 0}, "on_each_pair's_order": {"agree": 20, "disagree": 0, "too_close_to_tell": 8}, "mean_difference": 0.0, "mean_absolute_difference_as_percent_of_the_mean_size": 0.0, "mean_absolute_difference_in_changes_between_members_as_percent_of_their_mean_size": 0.0}, "DD-RSH-CAM against r²SCAN": {"on_each_member's_sign": {"agree": 6, "disagree": 0}, "on_each_pair's_order": {"agree": 9, "disagree": 0, "too_close_to_tell": 6}, "mean_difference": 0.333, "mean_absolute_difference_as_percent_of_the_mean_size": 18.2, "mean_absolute_difference_in_changes_between_members_as_percent_of_their_mean_size": 43.5}}}, {"quantity": "the distance from the guest to its nearest atom at that charge, in Å", "methods_and_checks": ["It is VASP's, in the first supercell, after a search in PBEsol, and wasn't checked against measurement. Each functional relaxes from the last one's structure, and stops once it's predicted to gain under 8 meV more (16 in r²SCAN, after its first step), so distances may be a few hundredths of an Å off its own minimum, or still the last one's."], "members": [{"member": "H", "r²SCAN": 2.07}, {"member": "B"}, {"member": "F", "r²SCAN": 2.24}, {"member": "Si"}, {"member": "S", "r²SCAN": 1.7}, {"member": "Cl", "r²SCAN": 2.4}, {"member": "As", "r²SCAN": 1.77}, {"member": "Se", "r²SCAN": 1.86}, {"member": "Br", "note": "It was also given starting structures that our other runs suggested, which other members may have lacked.", "r²SCAN": 2.46}]}]}